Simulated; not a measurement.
{"formula": "KSrScCl6", "space_group": "P-31c", "property": "refractive index and optical absorption", "method": {"name": "r²SCAN+rVV10 by independent particles, moved to HSE06's gap, without excitons, local fields, phonons or spin–orbit coupling", "program": "dft", "known_error": "In our tests on 54 crystals with direct gaps over 1.2 eV, it missed the refractive index measured below the gap by 3% on average, while Abbe numbers were about a quarter too high, and absorption near the edge was often only half the measured."}, "notes": ["The onsets rest on HSE06's gap, which is too narrow in such halides, and leave out excitons, which lower a real edge and so take back part of that error. In our tests on five, that gap lay from 1.5 eV under the measured edge of absorption to 0.3 above it.", "The remaining notes are on the crystal's structure and ground state.", "The gap of a halide in r²SCAN+rVV10 is typically 25 to 35% too narrow, by our tests."], "values": {"refractive_index_at_long_wavelengths": 1.65, "electronic_permittivity": 2.73, "refractive_index_at_589_nm": 1.68, "refractive_index_at_589_nm_by_polarisation": {"across c": 1.68, "along c": 1.67}, "birefringence_at_long_wavelengths": 0.018, "birefringence_at_589_nm": 0.019, "abbe_number": 38, "onset_of_direct_absorption_at_1_per_μm_eV": 5.8, "onset_above_band_gap_eV": 0.04, "onset_of_direct_absorption_at_10_per_μm_eV": 5.82, "direct_absorption_at_589_nm_per_μm": 0, "efficiency_of_an_ideal_solar_cell_0.5_μm_thick_by_direct_absorption_percent": 0.0}, "structure": {"cell": {"a": 7.104, "c": 12.389}, "sites": [["K", "2b", 0, 0, 0], ["Sr", "2c", "1/3", "2/3", 0.25], ["Sc", "2d", "2/3", "1/3", 0.25], ["Cl", "12i", 0.0408, 0.3864, 0.6334]], "relaxed_in": "r²SCAN+rVV10", "starting_structure": "a calculated one from the Alexandria database"}, "ground_state": {"method": "r²SCAN+rVV10", "program": "dft", "energy_above_hull_meV_per_atom": 33, "magnetic_order": "none"}, "notes_on_the_results": {"notes": ["Every transition is moved up by 1.19 eV, which makes the least direct gap 5.80 eV, as in HSE06. The band gap in HSE06 is 5.76 eV, and without phonons nothing is absorbed between the two.", "The transition across r²SCAN+rVV10's least direct gap, at Γ, is weak: its Kane energy 2|p|²/m is 0.38 eV, as a mean over polarisations (0.00 across c and 1.1 along c). The first transition at that point whose mean Kane energy is 1 eV or more lies 0.35 eV higher. But absorption is strong just above that gap, so the transition across the least direct gap doesn't describe the edge.", "Up to 13 eV, the mean ε₂, smoothed by 0.1 eV, has peaks of 3.5 at 6.4 eV, 3.0 at 7.7 eV, 3.7 at 8.8 eV and 3.2 at 10.3 eV."]}, "run_times": {"this_property": ["HSE06 single point with band energies (18 atoms, 12 k-points, bands at 2 k-points): 19 s on 16 vCPUs (AMD EPYC).", "r²SCAN+rVV10 single point with independent-particle optics (18 atoms, 48 k-points, 187 bands, k·p interpolation between the k-points): 2.5 min on 4 vCPUs (Intel Xeon).", "r²SCAN+rVV10 single point with independent-particle optics (18 atoms, 48 k-points, 1 k-point for the optics, 72 empty bands): 52 s on 4 vCPUs (Intel Xeon).", "Together these used 19 vCPU-minutes."]}}